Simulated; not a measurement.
{"formula": "W2FeB2", "space_group": "P4/mbm", "property": "plasma frequency and Fermi velocity", "method": {"name": "r²SCAN", "program": "The DFT code and BoltzTraP2 26.3.1", "known_error": "In our tests on 28 metals, its plasma frequencies missed the measured ones by 13% in the median and were mostly too high, most of all in the magnets Fe and FeSn, at 1.7 and 2.6 times the measured."}, "notes": ["BoltzTraP2 interpolated the bands from 648 irreducible k-points. The sums over the Fermi surface are at 300 K, without spin–orbit coupling. The plasma frequency is Drude's, unscreened. All electrons are taken to have one mean free path λ, which isn't calculated. Correlations that make electrons heavier are left out.", "These are the figures of the magnetic order that is given, and can change much with that order.", "The remaining notes are on the crystal's structure and ground state.", "r²SCAN can give a metal moments that are too large, or that the real one lacks, and can choose the wrong order."], "values": {"plasma_frequency_eV": 4.2, "rms_fermi_velocity_1e5_m_per_s": 4.51, "resistivity_times_mean_free_path_1e-16_ohm_m2": 13.3, "lowest_plasma_frequency_eV": 3.94, "highest_plasma_frequency_eV": 4.33, "resistivity_times_mean_free_path_along_best_axis_1e-16_ohm_m2": 12.8, "resistivity_times_mean_free_path_along_worst_axis_1e-16_ohm_m2": 14.2}, "structure": {"cell": {"a": 5.787, "c": 3.141}, "sites": [["W", "4g", 0.178, 0.678, 0], ["Fe", "2b", 0, 0, 0.5], ["B", "4h", 0.3883, 0.8883, 0.5]], "relaxed_in": "r²SCAN", "starting_structure": "a calculated one from the Materials Project"}, "ground_state": {"method": "r²SCAN", "program": "dft", "energy_above_hull_meV_per_atom": 0, "magnetic_order": "antiferromagnetic"}, "notes_on_the_results": {"notes": ["The plasma frequency is 4.33 eV in the ab plane and 3.94 along c, with a root mean square of 4.20.", "The resistivity times λ is 12.8 × 10⁻¹⁶ Ω m² in the ab plane and 14.2 along c, with a harmonic mean of 13.3."]}, "run_times": {"this_property": ["r²SCAN single point with band energies, 8 runs (20 atoms, 400 k-points, spin-polarised): from 14 s (bands at 45 k-points) to 87 s (bands at 320 k-points) on 16 vCPUs, summing to 6.8 min.", "BoltzTraP2, band interpolation and Boltzmann transport, 4 runs (20 atoms, 16 bands): from 7 s (45 irreducible k-points) to 10 s (648 irreducible k-points) on 4 vCPUs (AMD EPYC), summing to 32 s.", "Together these used 1.9 vCPU-hours."]}}